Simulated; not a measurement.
{"formula": "K2PdSe10", "space_group": "Pbam", "property": "the band gap in LAK, TASK, mTASK or HLE17, semilocal stand-ins for a hybrid", "method": {"name": "a meta-GGA made for gaps, starting from the crystal as relaxed in r²SCAN+rVV10", "program": "VASP 6.6.1", "settings": {"functional": "LAK"}, "run_in": "LAK", "in_general": "Each meta-GGA is self-consistent on the ground state's structure and magnetic order, without spin–orbit coupling. Against measured gaps, our mean signed errors for s–p semiconductors and for insulators over 4.5 eV were: TASK +0.1 and −0.5 eV, mTASK +0.4 and +0.5, LAK −0.2 and −2.4, HLE17 −0.3 and −1.7, and r²SCAN −0.6 and −2.5. All were low for oxides with empty d shells, and TASK averaged −0.7 in oxides and fluorides. VASP gives the levels, and our own scripts find the band edges. Any check in GPAW calls Libxc through a wrapper of our own for LAK and HLE17, and makes some of its PAW files afresh."}, "values": {"band_gap_in_LAK_in_eV": 1.18, "excess_of_the_least_direct_gap_over_the_band_gap_in_LAK_in_eV": 0}, "structure": {"cell": {"a": 8.32, "b": 16.477, "c": 10.994}, "sites": [["K", "4g", 0.2234, 0.1222, 0], ["K", "4h", 0.2428, 0.387, 0.5], ["Pd", "4e", 0, 0, 0.2513], ["Se", "4g", 0.1443, 0.409, 0], ["Se", "4h", 0.1758, 0.1779, 0.5], ["Se", "8i", 0.0337, 0.8535, 0.2315], ["Se", "8i", 0.1539, 0.6516, 0.3318], ["Se", "8i", 0.2011, 0.3238, 0.1673], ["Se", "8i", 0.2085, 0.5167, 0.2701]], "relaxed_in": "r²SCAN+rVV10", "starting_structure": "a measured one from the Crystallography Open Database"}, "notes_on_the_results": {"notes": ["Band gap in LAK, by VASP, on the structure that r²SCAN+rVV10 gave: 1.18 eV, direct, at Γ.", "Band gap in r²SCAN+rVV10 itself, by our DFT code in the ground state: 1.00 eV, direct, at Γ."]}, "run_times": {"this_calculation": ["VASP, LAK ground state and band-edge search (52 atoms, 8 k-points): 81 min on 60 vCPUs (AMD EPYC)."]}}